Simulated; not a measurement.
{"material": "amorphous SiO₂/largely crystalline HfO₂ with an oxide layer of 75% Ga and 25% Al", "family": "dipole layers between amorphous silica and largely crystalline hafnia", "design": {"dopant": "Al", "codopant": "Ga", "share": 75}, "added_cations_1e14_per_cm2": {"Al": 1.81, "Ga": 5.44}, "method": "Learned potentials made this structure. NEP89 quenched the two films, and PET-MAD relaxed them, and then, with every mass set to 25 u, melted the middle of the stack at 5000 K, held it at 3200 K for 4.5 ps, cooled it to 1400 K in 9 ps and then to 100 K, and relaxed it. r²SCAN at 500 eV (PAW, Γ point, dipole correction) then relaxed it for up to 12 steps, towards 0.12 eV/Å. Atoms tagged 0 stayed where the potentials put them, and those tagged 2 moved as one body. The undoped stacks' and crystalline oxides' values were calculated beforehand in the DFT code, with the same PAW files. A threshold shift is the vacuum step of a blank, which is the same stack with a layer of HfO₂, less this stack's.", "check_against_measurements": "This method missed its check: for six elements, differences between mean shifts were 0.32 V off, where 0.25 was allowed and predicting no change gives 0.44. That supports a large change's direction, and not its size. The other quantities are unchecked. Measured with Al alone, in other stacks: +40 mV for each 10¹⁴/cm² (Suarez-Segovia et al., IEEE Electron Device Letters), and +0.12 V for 0.56 nm of its oxide (Zheng et al., IEEE Transactions on Electron Devices, 2022). No measured shift was compared for Ga.", "limits": "There is no silicon channel, gate metal or fixed charge, and the layer was put at the interface by hand. The potentials have no explicit long-range electrostatics. PET-MAD's energies favour large dipoles more than r²SCAN's do, so it probably exaggerates differences between layers. The slab's free faces can set its gap. The melt's height is fixed by an assumed volume for each oxide, which the added thickness mostly repeats.", "note": "This is one small glass. Its step scatters from glass to glass by 0.6 to 1.2 V, depending on the layer, so only the mean of many is a prediction. A state's shares are as the DFT code divides it among the atoms, and another division would give other shares.", "zero_of_the_shifts": "The blank only adds HfO₂ to HfO₂, which should shift nothing, yet its vacuum step lies 0.26 ± 0.05 V from that of the stack with no layer, for an unknown cause. So the zero of these shifts is unsure by about that much, and those from the blank were mostly more negative than the measured ones.", "threshold_shift_of_all_cells_V": {"mean": 0.098, "standard_error": 0.073, "cells": 128, "mean_from_the_stack_with_no_layer": 0.363}, "r2SCAN": {"vacuum_step_hafnia_less_silica_eV": -2.083, "slab_gap_eV": 3.382, "highest_filled_state_shares": {"O": 0.93, "Si": 0.0, "Hf": 0.0, "Ga": 0.06, "Al": 0.0}, "lowest_empty_state_shares": {"O": 0.41, "Si": 0.0, "Hf": 0.59, "Ga": 0.0, "Al": 0.0}, "threshold_shift_V": 0.491, "largest_force_left_eV_per_angstrom": 0.043, "dopants": {"Al": {"effective_coordination_number": 3.96, "oxygen_bond_angstrom": 1.766, "share_of_its_oxygens_on_Si": 0.29, "share_of_its_oxygens_on_Hf": 0.71}, "Ga": {"effective_coordination_number": 3.94, "oxygen_bond_angstrom": 1.86, "share_of_its_oxygens_on_Si": 0.26, "share_of_its_oxygens_on_Hf": 0.63}}, "Si_O_Si_bridges": 45, "oxygens_on_one_Si": 6, "O_O_bonds": 0}, "structure_from_the_learned_potentials": {"cell_angstrom": [10.5, 10.5, 29.0], "elements": "O O O Si O O Si O O Si Si Si O O Si Si O Si O Si O Si Si Si O O Si O Si O O O Si Si O O Si O O Si O O Si O O O O O O O O O O Si O Si Si O O Si O O O O O O O O Si O O O O O O O Hf Hf Hf Hf Hf Hf O Hf O Hf O O O O Hf O Hf O O O Hf O O Hf O O O O O O Hf Hf O O O O Hf Hf O O O O O O O O O O Hf O O O O O Hf Hf Hf Hf O Hf O Hf O O O O O Hf O O Ga O Al O Ga O Al O Ga Ga Ga O O O O O O Ga", "tags": "10010000100000111011110111110010001010000100001011110011000110000111010121122221211111121222112222112211111121212121211121222121221122221212122111111111111111111111", "positions_angstrom": [[0.924, 0.111, 12.801], [1.394, 6.51, 7.622], [8.62, 4.161, 5.365], [0.471, 6.741, 11.23], [8.257, 10.079, 8.905], [5.277, 7.773, 5.837], [3.845, 8.242, 6.405], [9.301, 0.424, 6.803], [5.241, 8.003, 10.519], [4.896, 7.31, 9.115], [1.675, 0.043, 8.99], [8.517, 4.153, 8.493], [9.757, 8.275, 7.536], [2.667, 0.768, 7.954], [8.272, 10.258, 10.525], [6.968, 2.493, 11.43], [5.901, 2.17, 12.554], [6.628, 7.547, 6.691], [4.212, 5.925, 9.561], [2.114, 0.796, 11.828], [3.908, 2.026, 9.955], [6.464, 7.87, 11.594], [4.367, 3.67, 6.408], [5.762, 7.624, 14.68], [9.788, 9.9, 10.972], [9.856, 5.704, 11.848], [8.354, 5.256, 11.347], [0.666, 8.026, 12.185], [2.022, 5.938, 6.24], [6.277, 7.185, 8.258], [7.308, 9.194, 11.264], [3.202, 4.806, 6.273], [3.911, 0.792, 6.943], [8.727, 9.536, 7.454], [6.365, 2.745, 9.903], [3.847, 7.892, 8.009], [10.328, 9.383, 12.397], [3.892, 2.138, 5.985], [4.679, 3.568, 7.997], [0.535, 7.675, 8.343], [0.061, 2.708, 6.534], [7.815, 3.834, 11.929], [7.195, 4.681, 6.035], [7.486, 8.92, 6.623], [1.434, 8.998, 8.587], [0.747, 5.16, 5.523], [5.857, 7.761, 13.07], [3.81, 9.864, 6.162], [10.465, 7.121, 9.748], [7.95, 1.222, 11.13], [4.51, 8.465, 15.134], [1.599, 2.213, 11.226], [7.202, 4.192, 7.573], [10.064, 4.243, 6.184], [7.374, 6.526, 11.529], [3.016, 5.284, 10.388], [5.148, 2.332, 8.926], [7.341, 6.294, 5.974], [0.371, 0.977, 8.789], [2.798, 3.03, 10.54], [2.252, 10.37, 10.515], [2.702, 7.331, 5.65], [9.688, 4.899, 7.636], [8.979, 2.593, 8.61], [5.714, 4.137, 5.557], [2.211, 4.148, 9.488], [3.563, 4.163, 11.465], [8.376, 5.027, 9.776], [9.943, 1.676, 7.658], [2.003, 6.264, 11.118], [5.21, 1.019, 7.939], [3.24, 1.14, 12.924], [9.922, 0.87, 23.635], [9.964, 9.942, 20.033], [8.054, 2.483, 18.1], [1.172, 3.263, 21.619], [2.925, 4.68, 22.1], [1.172, 2.018, 23.207], [8.178, 7.262, 23.21], [1.255, 9.518, 16.425], [6.424, 4.681, 22.1], [8.177, 4.0, 19.311], [6.612, 3.602, 16.095], [8.403, 8.755, 19.562], [10.317, 8.247, 15.709], [6.472, 1.65, 16.852], [8.731, 6.243, 15.314], [8.184, 8.512, 21.628], [2.593, 2.177, 19.378], [1.174, 5.791, 21.82], [9.925, 9.926, 22.113], [1.176, 8.512, 21.627], [1.147, 3.776, 19.165], [0.106, 0.622, 15.53], [9.928, 8.558, 23.59], [2.924, 8.56, 23.583], [8.174, 2.015, 23.205], [2.922, 3.313, 23.575], [0.767, 5.666, 15.932], [4.666, 6.017, 19.278], [9.923, 3.311, 23.58], [4.673, 0.542, 21.816], [9.394, 3.284, 15.718], [0.634, 0.244, 17.816], [5.698, 7.474, 18.616], [3.27, 7.415, 19.493], [4.602, 9.166, 18.976], [1.186, 7.319, 19.693], [4.676, 5.795, 21.812], [5.815, 9.965, 17.254], [6.421, 3.312, 23.571], [0.945, 8.137, 17.95], [2.922, 9.928, 22.109], [4.365, 3.043, 19.471], [2.929, 6.118, 23.628], [6.237, 4.572, 19.926], [8.176, 0.538, 21.821], [9.92, 4.501, 20.067], [4.031, 3.63, 14.759], [10.376, 2.135, 19.264], [2.923, 0.872, 23.631], [1.036, 5.696, 18.56], [1.171, 0.54, 21.822], [4.671, 3.268, 21.617], [6.423, 9.929, 22.108], [1.382, 2.974, 14.183], [6.425, 6.118, 23.628], [5.39, 1.77, 18.493], [8.179, 3.263, 21.619], [8.176, 5.791, 21.816], [10.123, 6.665, 17.121], [1.199, 0.638, 19.618], [4.672, 2.018, 23.201], [4.677, 7.264, 23.206], [9.924, 6.116, 23.632], [9.925, 4.678, 22.105], [4.498, 4.576, 17.844], [1.175, 7.263, 23.211], [8.585, 5.22, 17.766], [6.426, 8.56, 23.58], [6.5, 9.658, 19.952], [4.675, 8.517, 21.624], [6.421, 0.872, 23.629], [9.829, 1.757, 17.093], [8.103, 0.487, 16.555], [5.752, 6.144, 15.313], [4.586, 2.198, 13.8], [2.884, 10.012, 20.031], [8.904, 7.898, 14.703], [7.196, 8.421, 15.177], [8.152, 4.631, 15.975], [9.658, 7.222, 19.714], [7.364, 9.371, 16.66], [3.279, 9.535, 17.437], [4.262, 10.071, 15.9], [5.003, 4.581, 15.894], [1.46, 1.228, 14.419], [3.038, 4.647, 20.01], [2.548, 10.446, 15.182], [0.968, 3.136, 17.247], [9.172, 9.036, 13.424], [8.403, 8.38, 17.63], [5.193, 1.125, 15.309], [0.735, 3.943, 15.518]]}, "structure_after_r2SCAN": {"cell_angstrom": [10.5, 10.5, 29.0], "elements": "O O O Si O O Si O O Si Si Si O O Si Si O Si O Si O Si Si Si O O Si O Si O O O Si Si O O Si O O Si O O Si O O O O O O O O O O Si O Si Si O O Si O O O O O O O O Si O O O O O O O Hf Hf Hf Hf Hf Hf O Hf O Hf O O O O Hf O Hf O O O Hf O O Hf O O O O O O Hf Hf O O O O Hf Hf O O O O O O O O O O Hf O O O O O Hf Hf Hf Hf O Hf O Hf O O O O O Hf O O Ga O Al O Ga O Al O Ga Ga Ga O O O O O O Ga", "tags": "10010000100000111011110111110010001010000100001011110011000110000111010121122221211111121222112222112211111121212121211121222121221122221212122111111111111111111111", "positions_angstrom": [[0.891, 0.146, 12.816], [1.394, 6.51, 7.622], [8.62, 4.161, 5.365], [0.443, 6.756, 11.242], [8.257, 10.079, 8.905], [5.277, 7.773, 5.837], [3.845, 8.242, 6.405], [9.301, 0.424, 6.803], [5.227, 8.008, 10.526], [4.896, 7.31, 9.115], [1.675, 0.043, 8.99], [8.517, 4.153, 8.493], [9.757, 8.275, 7.536], [2.667, 0.768, 7.954], [8.26, 10.234, 10.522], [6.941, 2.477, 11.438], [5.856, 2.209, 12.565], [6.628, 7.547, 6.691], [4.199, 5.936, 9.582], [2.082, 0.823, 11.835], [3.896, 2.041, 9.95], [6.443, 7.843, 11.603], [4.367, 3.67, 6.408], [5.719, 7.72, 14.702], [9.788, 9.932, 10.972], [9.812, 5.731, 11.85], [8.323, 5.236, 11.348], [0.627, 8.047, 12.197], [2.022, 5.938, 6.24], [6.277, 7.185, 8.258], [7.361, 9.102, 11.235], [3.202, 4.806, 6.273], [3.911, 0.792, 6.943], [8.727, 9.536, 7.454], [6.36, 2.741, 9.906], [3.847, 7.892, 8.009], [10.306, 9.415, 12.402], [3.892, 2.138, 5.985], [4.679, 3.568, 7.997], [0.535, 7.675, 8.343], [0.061, 2.708, 6.534], [7.833, 3.794, 11.92], [7.195, 4.681, 6.035], [7.486, 8.92, 6.623], [1.434, 8.998, 8.587], [0.747, 5.16, 5.523], [5.849, 7.831, 13.092], [3.81, 9.864, 6.162], [10.462, 7.131, 9.752], [7.872, 1.167, 11.153], [4.47, 8.562, 15.166], [1.575, 2.234, 11.211], [7.202, 4.192, 7.573], [10.064, 4.243, 6.184], [7.279, 6.45, 11.572], [2.996, 5.301, 10.406], [5.148, 2.332, 8.926], [7.341, 6.294, 5.974], [0.371, 0.977, 8.789], [2.782, 3.044, 10.525], [2.239, 10.388, 10.528], [2.702, 7.331, 5.65], [9.688, 4.899, 7.636], [8.979, 2.593, 8.61], [5.714, 4.137, 5.557], [2.198, 4.174, 9.489], [3.537, 4.166, 11.472], [8.357, 5.032, 9.775], [9.943, 1.676, 7.658], [1.976, 6.271, 11.146], [5.21, 1.019, 7.939], [3.187, 1.202, 12.942], [9.766, 1.01, 23.692], [9.796, 10.105, 20.089], [7.94, 2.608, 18.141], [1.017, 3.403, 21.676], [2.769, 4.82, 22.157], [1.016, 2.158, 23.264], [8.022, 7.402, 23.267], [1.151, 9.645, 16.477], [6.268, 4.821, 22.156], [8.041, 4.129, 19.344], [6.516, 3.702, 16.146], [8.259, 8.879, 19.615], [10.233, 8.363, 15.748], [6.361, 1.756, 16.908], [8.669, 6.346, 15.343], [8.028, 8.652, 21.684], [2.455, 2.323, 19.441], [1.018, 5.931, 21.877], [9.769, 10.066, 22.17], [1.02, 8.652, 21.684], [1.01, 3.919, 19.208], [0.03, 0.744, 15.577], [9.772, 8.698, 23.646], [2.768, 8.7, 23.64], [8.018, 2.155, 23.262], [2.766, 3.453, 23.632], [0.713, 5.764, 15.964], [4.53, 6.138, 19.296], [9.767, 3.451, 23.637], [4.517, 0.682, 21.873], [9.302, 3.406, 15.765], [0.527, 0.372, 17.875], [5.584, 7.599, 18.689], [3.148, 7.553, 19.539], [4.46, 9.279, 19.04], [1.048, 7.474, 19.749], [4.52, 5.935, 21.869], [5.721, 10.075, 17.305], [6.265, 3.452, 23.628], [0.817, 8.266, 17.999], [2.766, 10.068, 22.166], [4.23, 3.18, 19.514], [2.773, 6.258, 23.685], [6.089, 4.699, 19.971], [8.02, 0.678, 21.878], [9.766, 4.629, 20.123], [3.982, 3.727, 14.733], [10.241, 2.28, 19.302], [2.767, 1.012, 23.688], [0.886, 5.84, 18.628], [1.016, 0.68, 21.879], [4.515, 3.408, 21.673], [6.267, 10.069, 22.165], [1.286, 3.054, 14.21], [6.269, 6.258, 23.684], [5.247, 1.913, 18.535], [8.024, 3.403, 21.676], [8.02, 5.931, 21.873], [10.055, 6.757, 17.13], [1.048, 0.787, 19.676], [4.516, 2.158, 23.258], [4.521, 7.404, 23.263], [9.768, 6.256, 23.689], [9.769, 4.818, 22.161], [4.363, 4.7, 17.851], [1.02, 7.403, 23.268], [8.491, 5.33, 17.798], [6.27, 8.7, 23.637], [6.347, 9.799, 20.019], [4.519, 8.657, 21.681], [6.265, 1.012, 23.686], [9.723, 1.875, 17.13], [8.003, 0.599, 16.612], [5.709, 6.234, 15.335], [4.531, 2.272, 13.8], [2.732, 10.144, 20.082], [8.836, 8.001, 14.73], [7.138, 8.528, 15.215], [8.047, 4.749, 16.007], [9.535, 7.386, 19.848], [7.268, 9.478, 16.706], [3.182, 9.647, 17.473], [4.178, 10.166, 15.929], [4.914, 4.68, 15.9], [1.382, 1.305, 14.427], [2.902, 4.794, 20.054], [2.463, 10.523, 15.209], [0.862, 3.271, 17.297], [9.143, 9.096, 13.433], [8.294, 8.489, 17.689], [5.102, 1.231, 15.347], [0.646, 4.037, 15.541]]}, "run_times": ["melt and quench of 2 cells with the learned potential PET-MAD, 64 runs (164 atoms): 2,758 to 4,999 s each on 4 vCPUs (AMD EPYC, Intel Xeon).", "r²SCAN relaxation, 128 runs (164 atoms): 114 to 558 s each on 16 vCPUs (AMD EPYC, Intel Xeon).", "HSE06 single point, 4 runs (164 atoms): 427 to 525 s each on 16 vCPUs (AMD EPYC)."]}